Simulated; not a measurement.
{"formula": "EuCdPb", "space_group": "P6_3mc", "property": "dilute substitutional solute", "of": {"solute": "Al"}, "method": {"name": "r²SCAN supercell, relaxed in a fixed cell and corrected for its strain", "program": "dft", "known_error": "In pure non-magnetic metals, plain r²SCAN missed 22 measured heats of solution by 0.13 eV on average and up to 0.5, 32 changes of volume by 0.6 Å³ and up to 3.8, with transition metals' the worst, and 18 bindings with a vacancy by 0.07 eV and up to 0.2, and all three heats at saturation were 0.3 to 0.7 eV too high; no compound was checked; no magnet was checked in this functional."}, "notes": ["One atom of Al took the place of one of Pb or Cd or Eu in a ferromagnetic supercell of 48 atoms that repeats every 10.0 Å, and the atoms were relaxed in the fixed cell. Each of three unlike sites was calculated.", "The values leave out spin–orbit coupling.", "The remaining notes are on the crystal's structure and ground state.", "r²SCAN puts Eu's filled 4f levels too high, which narrows the gap of a compound of divalent Eu or closes it, and its volume can be 5% too small.", "r²SCAN can choose the wrong magnetic order in a metal."], "caution": "The crystal's structure or ground state is in some doubt; see the notes after the results.", "structure": {"cell": {"a": 5.025, "c": 7.967}, "sites": [["Eu", "2a", 0, 0, 0], ["Cd", "2b", "1/3", "2/3", 0.2009], ["Pb", "2b", "1/3", "2/3", 0.7917]], "relaxed_in": "r²SCAN", "starting_structure": "a calculated one from the Materials Project"}, "values": {"replaces": "Pb", "heat_of_solution_from_its_element_eV": -0.31, "chemical_potential_of_the_replaced_atom_for_that_heat_from_its_element_eV": -0.78, "heat_of_solution_at_saturation_eV": -0.01, "change_of_volume_Å3_per_solute_atom": -11.2}, "ground_state": {"method": "r²SCAN", "program": "dft", "energy_above_hull_meV_per_atom": 0, "magnetic_order": "ferromagnetic", "kind_of_order_is_decided_in_this_method": false}, "notes_on_the_results": {"notes": ["Its heat of solution on Pb is −0.31 eV, counted from fcc Al (space group Fm-3m), so dissolving it gives off heat. That is for the growth of the host that favours the solute most, with a chemical potential, counted from the element at 0 K, of −0.78 eV for Pb, in equilibrium with solid EuCd₂ from the Materials Project and solid Eu₂CdPb from the Materials Project. The heat would be 0.34 eV on Cd and 1.29 eV on Eu, in the growth that favours each. So those differences needn't be site preferences. The Al prefers the site of Pb to that of Cd by 0.73 eV where the host is grown poorest in Pb, the site of Pb to that of Cd by 0.15 eV where it is poorest in Cd, and the site of Pb to that of Cd by 0.27 eV where it is poorest in Eu. At saturation the heat on Pb is −0.01 eV, with chemical potentials, counted from the elements at 0 K, of −0.29 eV for Al and −0.76 eV for Pb, in equilibrium with solid EuAl₂ from the Materials Project and solid EuCd₂ from the Materials Project. With little or no cost even then, it may dissolve far beyond the dilute limit, or form a compound that isn't listed.", "With the Al on Pb, relaxing moves the nearest atoms: 4 Cd by 0.21 Å inwards on average; 3 Eu by 0.02 Å inwards. The Al ends 0.03 Å off the site, and as nearest neighbours has 4 Cd at 2.80 to 2.99 Å and 3 Eu at 3.30 Å. By the cell's stress and the host's bulk modulus, each atom of Al would shrink the crystal by 11.2 Å³, or 39% of a mean atom's volume. The Al has next to no moment. It changes the crystal's net moment by −0.52 μB.", "On Cd the Al would change the volume by −4.8 Å³, and has 4 Pb at 2.92 to 3.23 Å and 3 Eu at 3.31 Å. On Eu it would change the volume by −6.6 Å³, and has 6 Cd at 3.14 to 3.75 Å and 6 Pb at 3.23 to 3.79 Å.", "No site between the atoms was calculated. Each cell was relaxed again after the Al had been pushed 0.3 Å off its place, so that no symmetry could hold it. That gained no more than 0.02 eV. A lower form may still have been missed. Zero-point motion and the entropy of vibrations are left out.", "The remaining notes are on the crystal's structure and ground state.", "Learned potentials relaxed some other structures of this formula and put them higher, and DFT didn't calculate them, so one may still be lower.", "The magnetic order is undecided, since the lowest states are too close to rank with confidence.", "Spin–orbit coupling takes the ground state's density of states at the Fermi level from 0.13 to 0.20 per eV per atom."]}, "run_times": {"this_property": ["Choice of a supercell: 3 s on 16 vCPUs (AMD EPYC).", "r²SCAN single point, 3 runs (6 atoms, 1,152 k-points, spin-polarised): 56 to 67 s each on 4 vCPUs (Intel Xeon), summing to 3.0 min.", "r²SCAN single point, 3 runs (48 atoms, 144 k-points, spin-polarised): 3.5 to 3.9 min each on 16 vCPUs (AMD EPYC), summing to 11 min.", "r²SCAN relaxation in a fixed cell, 9 runs (48 atoms, 18 k-points, spin-polarised): from 96 s to 4.6 min (both of those: 5 steps) on 16 vCPUs, summing to 22 min.", "Together these used 9.1 vCPU-hours.", "Its runs, timed or not, include those on the perfect crystal, but not any shared ones behind its elements' energies and its competing phases."]}}